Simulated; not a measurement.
{"step": "SiH2F2* → SiHF2* + H*", "face": "NbSi₂(10-12)", "about": "Part of a network of reactions for the thermal atomic layer deposition of NbSi2 on itself. The slab was cut from the crystal at rev-vdW-DF2's lattice (a = 4.810, c = 6.607 Å), and is 7.6 Å thick, with its lowest 52% of atoms held and Si outermost. In rev-vdW-DF2 it had the lowest surface energy, by only 1 to 3%, of 24 endings of 6 low-index faces that aren't polar, each in its smallest cell, at chemical potentials midway between those of the film's equilibria with its two neighbouring solids. In rev-vdW-DF2's tests of this slab with Cl, CO and an adatom, a finer k-mesh than the energies' moved an energy of adsorption by up to 0.006 eV (0.5%), a wider cell (where the site was the same) by 0.01 eV (1.0%), and more held layers by 0.03 eV (2.5%), where the percentages are of those energies' mean size.", "method": "Plane-wave PAW DFT in our DFT code. rev-vdW-DF2 made the structures and vibrations, from starts that learned potentials proposed, and r²SCAN+rVV10, optB88-vdW and RPBE are single points on those structures. optB88-vdW is close kin to rev-vdW-DF2, so their agreement shows little, and RPBE has no dispersion, so it binds large fragments too weakly. A star marks what is adsorbed. Each fragment is alone in its cell on a clean face, where a film that grows is crowded and rough. Energies are electronic, with no zero-point energy unless they say so. The slab is Nb27Si60, with its lowest 45 atoms held, in a cell of 1.53 nm² by 22.5 Å, with a dipole correction. Its k-mesh is 2×2 shifted for structures and 3×3 shifted for energies, which are extrapolated from a Gaussian smearing of 0.2 eV. Each energy had a search for lower electronic states. rev-vdW-DF2's also tested for a magnet, and the other methods have spin only where it found one. Wavenumbers are with the slab held still, so by the reduced mass the stretch of a bond to one of its atoms is too low, by up to about half where that atom is much the lighter. Reactants and products are each at their lowest found, and apart, from runs that aren't among those timed here. For a metal complex that any cycle doses, a whole silane, H2, O2, O3 and N2O, that is only among the forms in which it lands from the gas. Free molecules and solids were relaxed in rev-vdW-DF2 too, in cells and meshes of their own, and each method has one cutoff for them and the slab. Atoms count as bonded within 1.22 times the sum of their covalent radii plus 0.1 Å, and hollows of different stacking aren't told apart.", "search": "The learned potential PET-MAD began 18 scans and 40 guesses with the bonds half made, and refined the lowest, which it also tried at 24 other places. Another learned potential climbed from 32 copies of the lowest tops. DFT tried 3 of the lowest paths, and a lower one may exist. Moves between sites and conformers are taken to be faster than the step. One calculator jumped between all these structures, which is the likely cause of any warning on its trajectory's energy.", "known_errors": ["Against 15 barriers of small molecules on Ru, Rh, Ir and NiAl, derived from measurements (three are those of functionals that match molecular beams, one of them RPBE), the mean absolute error was 0.41 eV (46% of the mean size) in rev-vdW-DF2, 0.50 (55%) in r²SCAN+rVV10, 0.35 (39%) in optB88-vdW and 0.16 (18%) in RPBE. On average rev-vdW-DF2 put the 7 from the gas 0.56 eV (77%) too low, the 5 splittings on the surface 0.29 eV (31%) too low and the 3 recombinations 0.28 eV (22%) too high. In rev-vdW-DF2, 29 differences between them of over 0.2 eV (0.87 on average) were 58% off, and 86% had the right sign. So rev-vdW-DF2 missed our pass mark (0.2 eV and 25%, with differences under 50% off and 85% right in sign). RPBE met it. Trends between faces are barely tested. No measured case had a halogen, a precursor or a large ligand, or was on Mo or a silicide.", "A random 162 steps were searched again on PET-MAD alone, about three times as hard and from another seed. In rev-vdW-DF2 its top was over 0.1 eV lower (about 14% of a typical barrier) in 24, and that much higher in 11. Only 10 of the lower ones were converged saddles that lead to the products, and those were at most 0.5 eV lower.", "As a test of the program alone, VASP made r²SCAN+rVV10 single points on the same structures for 1099 steps of smaller fragments without spin. Its barriers differed from our DFT code's by a mean 0.004 eV (0.6% of their mean size), and by at most 0.03."], "outcome": "The top is a saddle that was converged on DFT's forces, with a negative curvature along its mode. DFT relaxations from its two sides gave the structures before and after it. Those could stop at 0.05 eV/Å, so either may be a shelf and no true minimum.", "top_above_the_reactants_eV": {"rev-vdW-DF2": 0.07, "r²SCAN+rVV10": 0.09, "optB88-vdW": 0.09, "RPBE": 0.08, "range": "0.02 eV, of values near zero (0.02 eV without RPBE)"}, "top_above_the_free_molecule_eV": {"rev-vdW-DF2": -0.78, "r²SCAN+rVV10": -0.87, "optB88-vdW": -0.62, "RPBE": -0.08, "range": "0.79 eV, 134% of their mean size (0.25 eV without RPBE)", "signs": "agree"}, "reaction_energy_eV": {"rev-vdW-DF2": -0.3, "r²SCAN+rVV10": -0.31, "optB88-vdW": -0.31, "RPBE": -0.28, "range": "0.03 eV, 10% of their mean size (0.01 eV without RPBE)", "signs": "agree"}, "rates": {"about": "By transition-state theory, at kT/h over the highest in free energy of the top and the two sides, with no tunnelling, diffusion or count of equivalent paths. Where two fragments meet, a constant is per site, and is to be multiplied by both coverages. The adsorbate's atoms vibrate harmonically on a rigid slab, with imaginary modes and those under 50 cm⁻¹ raised to that, which understates the entropy of what is loosely bound.", "°C": [200, 300, 400], "forward": {"rev-vdW-DF2_zero_point_change_to_the_top_eV": -0.07, "rev-vdW-DF2_prefactor_over_the_top_at_300_°C_per_s": "1.0e+13", "log10_rate_constant_per_s": {"rev-vdW-DF2": [12.9, 13.0, 13.0], "r²SCAN+rVV10": [12.7, 12.8, 12.9], "optB88-vdW": [12.7, 12.8, 12.9], "RPBE": [12.8, 12.9, 13.0], "range": [0.2, 0.2, 0.1], "range_without_RPBE": [0.2, 0.2, 0.1]}}, "backward": {"rev-vdW-DF2_zero_point_change_to_the_top_eV": -0.05, "rev-vdW-DF2_prefactor_over_the_top_at_300_°C_per_s": "5.8e+12", "log10_rate_constant_per_s": {"rev-vdW-DF2": [9.3, 9.9, 10.4], "r²SCAN+rVV10": [9.1, 9.8, 10.2], "optB88-vdW": [9.0, 9.7, 10.2], "RPBE": [9.5, 10.1, 10.5], "range": [0.5, 0.4, 0.3], "range_without_RPBE": [0.3, 0.2, 0.2]}}, "from_the_gas": {"about": "Of an ideal gas that is trapped at every collision, and then either leaves or takes this step, on 15 sites a nm².", "collisions_per_site_and_s_at_10_Pa": [9800.0, 8900.0, 8200.0], "log10_chance_per_collision": {"rev-vdW-DF2": [0.0, 0.0, 0.0], "r²SCAN+rVV10": [0.0, 0.0, 0.0], "optB88-vdW": [0.0, 0.0, 0.0], "RPBE": [-2.8, -2.9, -2.9], "range": [2.8, 2.9, 2.9], "range_without_RPBE": [0.0, 0.0, 0.0]}}}, "in_rev-vdW-DF2": {"apart": {"SiH2F2*": "Si to 2 Nb and 1 Si; H to 1 Nb (×2)", "SiHF2*": "Si to 2 Nb and 1 Si; H to 1 Nb", "H*": "H to 1 Nb and 1 Si"}, "along_the_path": {"before": {"eV_against_the_top_on_the_structures_mesh": -0.08, "parting_Si2–H4_Å": 1.68, "bonded": "Si to 2 Nb and 1 Si; H to 1 Nb (×2)"}, "top": {"eV_against_the_top_on_the_structures_mesh": 0.0, "parting_Si2–H4_Å": 2.02, "bonded": "Si to 2 Nb and 1 Si; H to 1 Nb (×2)"}, "after": {"eV_against_the_top_on_the_structures_mesh": -0.26, "parting_Si2–H4_Å": 2.83, "bonded": "Si to 2 Nb and 1 Si; H to 1 Nb; H to 1 Nb and 1 Si"}}, "at_the_top": {"bonds_to_the_slab_Å": {"Si2–Nb(s)": [2.6, 2.8], "Si2–Si(s)": [2.71], "H3–Nb(s)": [1.93], "H4–Nb(s)": [1.87]}, "own_bonds_Å": {"F1–Si2": 1.62, "Si2–H3": 1.65, "Si2–F5": 1.62}, "bader_charge_e": -0.73, "bader_charges_e": {"F1": -0.87, "Si2": 1.94, "H3": -0.61, "H4": -0.34, "F5": -0.85}, "work_function_eV": {"clean": 4.98, "with_it": 5.21}, "d_band_centre_of_the_bonded_atoms_when_clean_eV": 0.62, "largest_move_of_a_slab_atom_Å": 0.17, "wavenumbers_cm-1": "563i 77 104 129 181 189 288 363 550 586 783 806 1295 1457 1524", "structure_Å": "F1 0.00 0.00 2.11; Si2 1.28 0.51 1.25; H3 2.18 -0.88 1.26; H4 0.95 2.41 0.63; F5 2.12 1.21 2.45; Nb(s) 1.08 1.64 -1.07; Nb(s) 2.44 -1.22 -0.62; Si(s) 3.57 1.18 -0.05"}}, "run_times": ["a search for a fragment's poses with the learned potential PET-MAD (92 atoms): 348 s on 16 vCPUs (AMD EPYC).", "a search for a step's saddles with the learned potential PET-MAD (92 atoms): 672 s on 16 vCPUs (AMD EPYC).", "rev-vdW-DF2 search for a saddle and its ends in our DFT code, with the learned potential PET-MAD choosing the steps (92 atoms): 496 s on 16 vCPUs (AMD EPYC).", "rev-vdW-DF2 relaxation of a slab in our DFT code (87 atoms): 33 s on 16 vCPUs (AMD EPYC).", "rev-vdW-DF2 single point on a slab in our DFT code, with a search for lower electronic states, 3 runs (87 to 92 atoms): 16 to 183 s each on 16 vCPUs (AMD EPYC).", "r²SCAN+rVV10 single point on a slab in our DFT code, with a search for lower electronic states, 2 runs (87 to 92 atoms): 93 to 126 s each on 16 vCPUs (AMD EPYC).", "optB88-vdW single point on a slab in our DFT code, with a search for lower electronic states, 2 runs (87 to 92 atoms): 36 to 45 s each on 16 vCPUs (AMD EPYC).", "RPBE single point on a slab in our DFT code, with a search for lower electronic states, 2 runs (87 to 92 atoms): 31 to 34 s each on 16 vCPUs (AMD EPYC).", "searches for saddles and their ends with a learned potential, and not DFT (92 atoms): 23 s on one shared H100.", "rev-vdW-DF2 force constants of an adsorbate by finite differences in our DFT code (92 atoms): 297 s on 16 vCPUs (AMD EPYC)."]}